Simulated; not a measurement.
{"formula": "VCo2Pt8", "space_group": "C2/m", "property": "relaxed structure and formation energy", "method": {"name": "r²SCAN", "program": "our DFT code", "known_error": "On magnetic metals in our tests, it missed measured formation enthalpies by 0.08 eV per atom and volumes by 2% on average. Its competing phases and elements may have used any of our builds. Put on one zero, their energies agreed within 0.13 meV per atom in nine of ten, but about one magnetic run in fifty ended in another state."}, "notes": ["A learned potential took the relaxation's first steps, and DFT finished it. No distortion of lower symmetry was looked for, except any that an order of spins or orbitals brings, so the crystal may be unstable against one.", "The values with spin–orbit coupling rest on a further run, with no atom moved and the spins started along c. All the others leave it out. In our tests on six compounds, our DFT code and VASP differed by 0.01 eV per atom on average in the coupling's effect on the formation energy.", "The hull is built from a list of measured and predicted phases of these elements, in the same method. Most of those were relaxed by a learned potential and then loosely by DFT, which in a few left the potential's cell as it was.", "In our tests the cohesive energies of 22 transition metals missed by 0.4 eV per atom on average, and a compound carries its elements' errors in proportion.", "The states at the Fermi level are averaged over about 0.1 eV.", "A label such as Pt1 counts that element's sites, in the structure's order.", "The formation energy is relative to bcc V, ferromagnetic fcc Co (lower in r²SCAN than its usual form) and fcc Pt.", "Our list of phases has no other structure of this formula, so none was compared.", "r²SCAN puts the magnetic metals Cr, Fe and Co too low in energy beside many of their compounds, so one that has been made can seem unstable, most of all where that element is among its competing phases. In our tests, the formation energies of CoSb, Co₂P, Zr₂Co, HfCo₂, FeGe, FeSi and Cr₃Si lay about 0.1 to 0.2 eV per atom above measured ones, but those of Pt's alloys with Cr or Fe (CrPt₃, FePt, FePt₃ and Fe₃Pt) lay about as far below.", "r²SCAN can give a metal moments that are too large, or that the real one lacks, and can choose the wrong order."], "structure": {"cell": {"a": 13.937, "b": 3.876, "c": 6.123, "beta": 105.89}, "sites": [["V", "2a", 0, 0, 0], ["Co", "4i", 0.2751, 0, 0.372], ["Pt", "4i", 0.0972, 0, 0.4506], ["Pt", "4i", 0.1823, 0, 0.9165], ["Pt", "4i", 0.363, 0, 0.8145], ["Pt", "4i", 0.4528, 0, 0.2713]], "relaxed_in": "r²SCAN", "before_relaxation": {"source": "a calculated one from the Alexandria database", "space_group": "C2/m", "cell": {"a": 13.978, "b": 3.897, "c": 6.167, "beta": 105.97}, "sites": [["V", "2a", 0, 0, 0], ["Co", "4i", 0.2748, 0, 0.3747], ["Pt", "4i", 0.097, 0, 0.4493], ["Pt", "4i", 0.1822, 0, 0.9169], ["Pt", "4i", 0.3634, 0, 0.8143], ["Pt", "4i", 0.453, 0, 0.2697]]}}, "values": {"formation_energy_eV_per_atom": -0.247, "energy_above_hull_meV_per_atom": 45, "cohesive_energy_eV_per_atom": 5.66, "band_gap_eV": 0.0, "states_at_fermi_level_per_eV_per_atom": 0.91, "unenhanced_sommerfeld_coefficient_mJ_per_K2_per_mol_of_atoms": 2.14, "density_g_per_cm3": 18.06, "volume_Å3_per_atom": 14.46, "magnetic_order": "ferrimagnetic", "kind_of_order_is_decided_in_this_method": true, "net_moment_μB_per_formula_unit": 4.2, "formation_energy_with_spin_orbit_eV_per_atom": -0.235, "band_gap_with_spin_orbit_eV": 0.0, "states_at_fermi_level_with_spin_orbit_per_eV_per_atom": 0.91, "dimensions_of_bonding": 3, "is_polar": false, "nearest_neighbours_Å": {"Co–Pt": 2.65, "Pt–Pt": 2.68, "V–Pt": 2.72}, "neighbours": {"V": "12 Pt at 2.72 to 2.75 Å [cuboctahedron]", "Co": "10 Pt at 2.65 to 2.79 Å and 2 Co at 2.70 Å [cuboctahedron]", "Pt1": "3 Co at 2.65 Å, 8 Pt at 2.68 to 2.93 Å and 1 V at 2.72 Å [cuboctahedron]", "Pt2": "8 Pt at 2.70 to 2.77 Å, 1 V at 2.73 Å and 3 Co (1 at 2.73 and 2 at 2.79 Å) [cuboctahedron]", "Pt3": "3 Co (1 at 2.65 and 2 at 2.75 Å), 7 Pt (2 at 2.68, 3 at 2.73 and 2 at 2.76 Å) and 2 V at 2.74 Å [cuboctahedron]", "Pt4": "1 Co at 2.71 Å, 9 Pt at 2.73 to 2.79 Å and 2 V at 2.75 Å [cuboctahedron]"}, "shortest_distances_of_other_pairs_Å": {"V–V": 3.88, "V–Co": 3.89}, "lowest_mixture_of_other_formulas": [{"formula": "VCo2Pt6", "space_group": "Fmmm", "share_of_atoms": 0.545, "formation_energy_eV_per_atom": -0.339, "structure_is_by_analogy": true}, {"formula": "VPt8", "space_group": "I4/mmm", "share_of_atoms": 0.273, "formation_energy_eV_per_atom": -0.294, "structure_is_from": "the Materials Project"}, {"formula": "CoPt2", "space_group": "I4/mmm", "share_of_atoms": 0.182, "formation_energy_eV_per_atom": -0.152, "structure_is_from": "Alexandria"}], "energy_above_that_mixture_meV_per_atom": 45}, "run_times": {"relaxation_and_ground_state": ["The learned potential PET-OMat, first guess at the structure, which DFT may not use (11 atoms): 12 s on 4 vCPUs (AMD EPYC).", "Our DFT code, r²SCAN single point (11 atoms, 72 k-points, spin-polarised): 9.2 min on 4 vCPUs (Intel Xeon).", "Our DFT code, r²SCAN relaxation, 2 runs (spin-polarised): 20 s (11 atoms, 240 k-points, 5 steps) and 41 s (22 atoms, 120 k-points, 6 steps) on 16 vCPUs (AMD EPYC).", "Our DFT code, r²SCAN single point (11 atoms, 336 k-points, light settings): 30 s on 4 vCPUs (Intel Xeon).", "Our DFT code, r²SCAN single point, 18 runs (spin-polarised): from 9 s (11 atoms, 336 k-points, light settings) to 2.6 min (22 atoms, 192 k-points, light settings) on 16 vCPUs, summing to 14 min.", "Our DFT code, r²SCAN single point with band energies (11 atoms, 600 k-points, bands at 404 k-points, spin-polarised): 45 s on 16 vCPUs (AMD EPYC).", "Our DFT code, r²SCAN single point with density of states (11 atoms, 135 k-points, 1,080-point k-mesh for the density of states, spin-polarised): 20 s on 16 vCPUs (AMD EPYC).", "Our DFT code, r²SCAN+SOC single point with density of states (11 atoms, 135 k-points, 1,080-point k-mesh for the density of states): 2.9 min on 16 vCPUs (Intel Xeon).", "Together these used 5.7 vCPU-hours."]}}